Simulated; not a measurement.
{"formula": "SrI2·H2O", "space_group": "Pnma", "property": "band gap under pressure", "method": {"name": "r²SCAN, from cells of slightly less and more volume with the shape and atoms relaxed, at 0 K", "program": "dft", "known_error": "In our tests of r²SCAN on nine mostly stiff crystals without moments, the gap's dE/d ln V was on average 1.0 eV from the measured one and its dE/dP 7 meV per GPa, though a soft crystal's error per GPa can be many times that."}, "notes": ["The slopes leave out spin–orbit coupling, which can change them.", "The remaining notes are on the crystal's structure and ground state.", "The gap in r²SCAN is typically 20 to 30% too narrow, by our tests.", "With spin–orbit coupling a gap in r²SCAN is usually too narrow, so it needn't be nearer the real one than the gap without."], "caution": "Some of these results are doubtful; see the notes after them.", "values": {"gap_slope_with_pressure_meV_per_GPa": null, "gap_slope_with_log_volume_eV": null, "least_direct_gap_slope_with_log_volume_eV": null, "hydrostatic_bulk_modulus_GPa": null}, "structure": {"cell": {"a": 13.261, "b": 4.487, "c": 9.598}, "sites": [["Sr", "4c", 0.2171, 0.25, 0.1235], ["O", "4c", 0.1721, 0.25, 0.6223], ["H", "4c", 0.1244, 0.25, 0.6993], ["H", "4c", 0.1301, 0.25, 0.5391], ["I", "4c", 0.3917, 0.25, 0.847], ["I", "4c", 0.3851, 0.25, 0.3987]], "relaxed_in": "r²SCAN", "starting_structure": "a calculated one from the Materials Project"}, "ground_state": {"method": "r²SCAN", "program": "dft", "energy_above_hull_meV_per_atom": 0, "band_gap_eV": 4.44, "band_gap_with_spin_orbit_eV": 4.18, "magnetic_order": "none"}, "notes_on_the_results": {"notes": ["With 2% less and more volume (steps of 0.02 in ln V), and the shape and atoms relaxed, the pressure changes by +0.16 and −0.23 GPa, which is a bulk modulus of 9.7 GPa. Each 1% of volume changes a by 1.03%, b by −0.02% and c by −0.01%. Since layers, chains and molecules are too easily squeezed without dispersion forces, that modulus can't be trusted, and nor can a slope per GPa, so neither counts as a result.", "The r²SCAN gap changes by −58 meV when squeezed and by −14 meV when stretched. Those make no single slope. The squeezed side alone gives a dE/d ln V of 2.91 eV and the stretched side −0.72, and neither counts as a result.", "The least direct gap changes by −58 meV when squeezed and by −14 meV when stretched. Those make no single slope. The squeezed side alone gives a dE/d ln V of 2.91 eV and the stretched side −0.72, and neither counts as a result."]}, "run_times": {"this_property": ["r²SCAN relaxation in a fixed cell, 8 runs (24 atoms, 72 k-points): from 14 s (1 step) to 40 s (6 steps) on 16 vCPUs (AMD EPYC), summing to 3.5 min.", "r²SCAN single point with band energies, 3 runs (24 atoms, 16 k-points, bands at 24 k-points): 9 to 13 s each on 16 vCPUs (AMD EPYC), summing to 33 s.", "Together these used 64 vCPU-minutes."]}}